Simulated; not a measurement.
{"material": "amorphous SiO₂/largely crystalline HfO₂ with an oxide layer of 75% Ta and 25% Ba", "family": "dipole layers between amorphous silica and largely crystalline hafnia", "design": {"dopant": "Ta", "codopant": "Ba", "share": 25}, "added_cations_1e14_per_cm2": {"Ba": 1.81, "Ta": 5.44}, "method": "Learned potentials made this structure. NEP89 quenched the two films, and PET-MAD relaxed them, and then, with every mass set to 25 u, melted the middle of the stack at 5000 K, held it at 3200 K for 4.5 ps, cooled it to 1400 K in 9 ps and then to 100 K, and relaxed it. r²SCAN at 500 eV (PAW, Γ point, dipole correction) then relaxed it for up to 12 steps, towards 0.12 eV/Å. Atoms tagged 0 stayed where the potentials put them, and those tagged 2 moved as one body. The undoped stacks' and crystalline oxides' values were calculated beforehand in the DFT code, with the same PAW files. A threshold shift is the vacuum step of a blank, which is the same stack with a layer of HfO₂, less this stack's.", "check_against_measurements": "This method missed its check: for six elements, differences between mean shifts were 0.32 V off, where 0.25 was allowed and predicting no change gives 0.44. That supports a large change's direction, and not its size. The other quantities are unchecked. No measured shift was compared for Ba.", "limits": "There is no silicon channel, gate metal or fixed charge, and the layer was put at the interface by hand. The potentials have no explicit long-range electrostatics. PET-MAD's energies favour large dipoles more than r²SCAN's do, so it probably exaggerates differences between layers. The slab's free faces can set its gap. The melt's height is fixed by an assumed volume for each oxide, which the added thickness mostly repeats.", "note": "This is one small glass. Its step scatters from glass to glass by 0.6 to 1.2 V, depending on the layer, so only the mean of many is a prediction. A state's shares are as the DFT code divides it among the atoms, and another division would give other shares.", "zero_of_the_shifts": "The blank only adds HfO₂ to HfO₂, which should shift nothing, yet its vacuum step lies 0.26 ± 0.05 V from that of the stack with no layer, for an unknown cause. So the zero of these shifts is unsure by about that much, and those from the blank were mostly more negative than the measured ones.", "threshold_shift_of_all_cells_V": {"mean": -0.51, "standard_error": 0.082, "cells": 127, "mean_from_the_stack_with_no_layer": -0.246}, "r2SCAN": {"vacuum_step_hafnia_less_silica_eV": 1.968, "slab_gap_eV": 2.174, "highest_filled_state_shares": {"Si": 0.0, "O": 0.95, "Hf": 0.05, "Ta": 0.0, "Ba": 0.0}, "lowest_empty_state_shares": {"Si": 0.2, "O": 0.68, "Hf": 0.0, "Ta": 0.0, "Ba": 0.12}, "threshold_shift_V": -3.885, "largest_force_left_eV_per_angstrom": 0.086, "dopants": {"Ba": {"effective_coordination_number": 4.06, "oxygen_bond_angstrom": 2.59, "share_of_its_oxygens_on_Si": 0.7, "share_of_its_oxygens_on_Hf": 0.3}, "Ta": {"effective_coordination_number": 4.55, "oxygen_bond_angstrom": 1.903, "share_of_its_oxygens_on_Si": 0.25, "share_of_its_oxygens_on_Hf": 0.54}}, "Si_O_Si_bridges": 44, "oxygens_on_one_Si": 9, "O_O_bonds": 0}, "structure_from_the_learned_potentials": {"cell_angstrom": [10.5, 10.5, 30.0], "elements": "Si Si O O Si O Si O O O O O Si O O O Si O O O O Si O O Si O O O O O Si O O O O O O Si O O Si O O O Si O O O O O O Si O Si O O O Si O Si Si O Si Si Si Si Si O Si O Si O O O O Hf O Hf O O Hf O O Hf Hf Hf O Hf Hf O Hf O O O O O O O O Hf Hf O O O Hf Hf O Hf O O O O O Hf O O Hf Hf O O O Hf O O O O O Hf O O O Hf Hf O O O O Hf Hf Hf O O O O O Ta Ta Ta Ta Ta O O O O O O O O O O Ba O Ba O Ta O O O O", "tags": "1110110010101001010011110011100110001110111001110010000001111010000001102221222211111211211112222121222122122211211222111121112111222122112121211111111111111111111111111", "positions_angstrom": [[7.817, 7.802, 14.004], [10.028, 4.531, 11.61], [9.322, 7.785, 10.09], [8.092, 8.083, 7.85], [0.21, 2.889, 9.237], [6.64, 6.694, 13.982], [3.524, 4.917, 7.875], [3.116, 3.634, 6.931], [1.568, 9.519, 9.934], [4.098, 6.416, 5.383], [4.001, 3.305, 11.603], [0.769, 2.7, 5.954], [10.163, 0.993, 15.079], [2.774, 8.664, 6.353], [2.64, 6.227, 7.516], [7.664, 1.497, 9.769], [5.498, 5.743, 6.016], [0.222, 4.266, 10.109], [1.29, 6.825, 5.428], [4.812, 10.078, 5.947], [4.134, 9.399, 11.094], [4.754, 3.62, 10.215], [8.357, 8.203, 12.541], [3.436, 1.037, 10.493], [6.309, 0.128, 6.142], [5.06, 5.32, 7.522], [8.814, 0.718, 11.988], [0.931, 1.461, 15.955], [3.615, 4.48, 9.413], [6.863, 2.955, 7.585], [2.055, 2.389, 6.91], [5.259, 2.314, 9.363], [9.025, 7.33, 14.933], [10.346, 6.828, 7.769], [1.585, 2.335, 8.469], [8.13, 5.674, 8.863], [1.434, 2.153, 11.804], [7.526, 0.545, 11.081], [3.777, 1.14, 12.984], [6.619, 6.899, 5.959], [10.263, 1.745, 12.018], [10.237, 1.682, 10.206], [6.841, 7.016, 10.684], [3.594, 10.123, 8.382], [2.75, 7.057, 6.122], [8.626, 5.34, 11.374], [6.146, 4.485, 10.434], [7.513, 9.555, 10.429], [6.418, 1.572, 5.382], [9.166, 7.465, 5.528], [0.037, 1.289, 13.565], [3.431, 10.082, 6.776], [10.021, 4.987, 6.017], [7.791, 7.989, 6.242], [2.642, 0.963, 6.412], [6.151, 4.342, 5.408], [6.517, 0.387, 7.727], [4.429, 0.425, 11.649], [7.186, 9.13, 14.719], [3.046, 10.032, 9.92], [2.857, 2.482, 12.482], [9.66, 3.036, 7.937], [7.378, 5.508, 10.342], [9.029, 7.041, 8.689], [10.364, 6.546, 6.158], [6.956, 3.012, 5.952], [6.589, 1.735, 8.612], [8.534, 3.008, 5.555], [9.867, 3.431, 6.363], [9.478, 3.161, 12.212], [7.964, 8.126, 11.007], [7.341, 9.453, 5.689], [6.119, 7.417, 24.612], [8.511, 9.166, 22.604], [3.311, 0.416, 24.559], [8.278, 2.323, 17.637], [5.79, 2.167, 22.801], [9.928, 0.413, 23.09], [6.118, 0.417, 24.612], [3.261, 9.168, 22.602], [0.836, 7.531, 19.006], [1.918, 2.273, 18.463], [3.27, 4.532, 18.636], [3.307, 2.366, 20.401], [1.423, 4.205, 17.99], [7.262, 9.166, 24.189], [1.776, 9.336, 18.826], [0.29, 2.063, 20.154], [4.677, 7.417, 23.085], [2.236, 7.368, 20.512], [2.986, 9.403, 20.512], [1.717, 3.562, 20.537], [4.436, 3.965, 21.018], [5.79, 5.666, 22.8], [3.261, 2.168, 22.603], [0.869, 0.413, 24.615], [3.261, 5.67, 22.603], [4.456, 8.867, 18.971], [8.559, 3.917, 24.564], [8.961, 4.934, 19.745], [2.014, 5.664, 24.19], [6.118, 3.918, 24.613], [0.539, 9.165, 22.802], [9.714, 0.569, 20.977], [7.264, 5.666, 24.19], [2.014, 2.164, 24.19], [6.838, 9.317, 19.802], [7.263, 2.165, 24.19], [0.869, 3.914, 24.618], [3.309, 3.916, 24.558], [6.667, 7.405, 17.766], [4.771, 7.382, 20.993], [8.51, 2.168, 22.605], [5.478, 4.055, 18.097], [9.996, 9.868, 15.136], [3.31, 7.417, 24.561], [9.926, 7.414, 23.09], [4.678, 3.917, 23.086], [3.528, 5.861, 14.045], [0.315, 5.566, 19.091], [4.812, 2.287, 18.926], [3.563, 5.709, 20.405], [0.538, 5.664, 22.803], [10.179, 0.765, 18.496], [9.837, 8.318, 19.982], [7.751, 6.53, 20.179], [0.538, 2.165, 22.805], [5.489, 0.367, 18.905], [9.64, 3.639, 20.977], [4.479, 0.384, 20.772], [0.87, 7.414, 24.615], [2.015, 9.163, 24.189], [9.926, 3.914, 23.091], [8.457, 9.384, 17.499], [8.56, 7.417, 24.564], [8.56, 0.415, 24.562], [6.547, 2.84, 16.807], [8.834, 9.969, 19.53], [4.678, 0.418, 23.087], [1.566, 0.52, 17.541], [5.789, 9.167, 22.799], [1.951, 0.738, 20.582], [8.51, 5.668, 22.605], [7.467, 4.079, 18.752], [6.087, 0.005, 16.964], [1.772, 5.155, 14.231], [5.291, 5.494, 14.622], [6.261, 7.445, 19.645], [0.213, 8.162, 15.54], [6.917, 8.908, 16.622], [1.237, 7.024, 14.476], [10.45, 7.458, 17.185], [2.517, 3.441, 13.745], [0.571, 5.171, 12.676], [1.366, 4.637, 15.996], [5.159, 5.131, 16.414], [9.94, 3.353, 18.414], [2.619, 7.048, 17.755], [5.763, 3.95, 13.904], [1.846, 9.234, 16.201], [10.126, 10.126, 8.753], [8.82, 1.672, 15.74], [6.303, 1.555, 14.605], [7.46, 1.132, 18.983], [3.44, 8.629, 17.227], [3.587, 0.198, 17.595], [5.268, 5.794, 19.219], [4.85, 8.259, 16.112], [6.055, 0.734, 11.807]]}, "structure_after_r2SCAN": {"cell_angstrom": [10.5, 10.5, 30.0], "elements": "Si Si O O Si O Si O O O O O Si O O O Si O O O O Si O O Si O O O O O Si O O O O O O Si O O Si O O O Si O O O O O O Si O Si O O O Si O Si Si O Si Si Si Si Si O Si O Si O O O O Hf O Hf O O Hf O O Hf Hf Hf O Hf Hf O Hf O O O O O O O O Hf Hf O O O Hf Hf O Hf O O O O O Hf O O Hf Hf O O O Hf O O O O O Hf O O O Hf Hf O O O O Hf Hf Hf O O O O O Ta Ta Ta Ta Ta O O O O O O O O O O Ba O Ba O Ta O O O O", "tags": "1110110010101001010011110011100110001110111001110010000001111010000001102221222211111211211112222121222122122211211222111121112111222122112121211111111111111111111111111", "positions_angstrom": [[7.968, 7.695, 14.073], [10.075, 4.514, 11.645], [9.326, 7.772, 10.092], [8.092, 8.083, 7.85], [0.215, 2.887, 9.247], [6.81, 6.563, 14.07], [3.524, 4.917, 7.875], [3.116, 3.634, 6.931], [1.644, 9.426, 9.969], [4.098, 6.416, 5.383], [4.0, 3.252, 11.594], [0.769, 2.7, 5.954], [10.285, 0.914, 15.153], [2.774, 8.664, 6.353], [2.64, 6.227, 7.516], [7.665, 1.462, 9.763], [5.498, 5.743, 6.016], [0.254, 4.254, 10.121], [1.29, 6.825, 5.428], [4.812, 10.078, 5.947], [4.216, 9.365, 11.084], [4.757, 3.604, 10.225], [8.4, 8.126, 12.565], [3.48, 0.989, 10.497], [6.309, 0.128, 6.142], [5.06, 5.32, 7.522], [8.885, 0.654, 11.939], [1.094, 1.335, 15.982], [3.629, 4.475, 9.409], [6.863, 2.955, 7.585], [2.055, 2.389, 6.91], [5.254, 2.307, 9.346], [9.23, 7.234, 14.924], [10.346, 6.828, 7.769], [1.585, 2.335, 8.469], [8.13, 5.674, 8.863], [1.464, 2.046, 11.828], [7.556, 0.513, 11.087], [3.806, 1.08, 12.986], [6.619, 6.899, 5.959], [10.294, 1.717, 12.064], [10.271, 1.672, 10.203], [6.854, 6.98, 10.698], [3.594, 10.123, 8.382], [2.75, 7.057, 6.122], [8.664, 5.312, 11.366], [6.164, 4.452, 10.429], [7.514, 9.511, 10.467], [6.418, 1.572, 5.382], [9.166, 7.465, 5.528], [0.004, 1.302, 13.621], [3.431, 10.082, 6.776], [10.021, 4.987, 6.017], [7.791, 7.989, 6.242], [2.642, 0.963, 6.412], [6.151, 4.342, 5.408], [6.517, 0.387, 7.727], [4.48, 0.392, 11.664], [7.35, 9.028, 14.78], [3.108, 9.98, 9.942], [2.88, 2.42, 12.514], [9.66, 3.036, 7.937], [7.401, 5.477, 10.357], [9.029, 7.041, 8.689], [10.364, 6.546, 6.158], [6.956, 3.012, 5.952], [6.589, 1.735, 8.612], [8.534, 3.008, 5.555], [9.867, 3.431, 6.363], [9.492, 3.128, 12.178], [7.978, 8.084, 11.049], [7.341, 9.453, 5.689], [6.365, 7.336, 24.697], [8.757, 9.085, 22.69], [3.557, 0.335, 24.645], [8.466, 2.263, 17.756], [6.036, 2.086, 22.886], [10.174, 0.332, 23.176], [6.364, 0.336, 24.698], [3.508, 9.086, 22.688], [1.032, 7.46, 19.053], [2.094, 2.215, 18.479], [3.453, 4.487, 18.725], [3.538, 2.272, 20.528], [1.619, 4.139, 18.086], [7.508, 9.085, 24.275], [1.985, 9.264, 18.877], [0.498, 1.981, 20.241], [4.923, 7.336, 23.171], [2.442, 7.289, 20.553], [3.188, 9.309, 20.603], [1.941, 3.451, 20.599], [4.664, 3.887, 21.085], [6.036, 5.585, 22.885], [3.507, 2.086, 22.688], [1.115, 0.332, 24.701], [3.507, 5.589, 22.689], [4.64, 8.78, 19.028], [8.805, 3.836, 24.65], [9.167, 4.843, 19.851], [2.26, 5.582, 24.276], [6.364, 3.836, 24.699], [0.785, 9.084, 22.888], [9.932, 0.484, 21.052], [7.51, 5.585, 24.276], [2.26, 2.083, 24.276], [7.034, 9.229, 19.861], [7.509, 2.084, 24.276], [1.115, 3.833, 24.704], [3.556, 3.835, 24.644], [6.879, 7.305, 17.834], [4.984, 7.317, 21.068], [8.757, 2.086, 22.691], [5.662, 3.963, 18.22], [10.149, 9.788, 15.13], [3.557, 7.336, 24.647], [10.172, 7.333, 23.176], [4.924, 3.836, 23.172], [3.653, 5.744, 14.124], [0.518, 5.501, 19.187], [4.995, 2.192, 19.008], [3.784, 5.637, 20.509], [0.785, 5.583, 22.889], [10.356, 0.693, 18.567], [10.037, 8.253, 20.013], [7.96, 6.451, 20.258], [0.784, 2.084, 22.891], [5.678, 0.276, 18.975], [9.88, 3.563, 21.061], [4.688, 0.282, 20.84], [1.116, 7.333, 24.7], [2.261, 9.082, 24.275], [10.173, 3.833, 23.177], [8.653, 9.318, 17.558], [8.806, 7.336, 24.65], [8.806, 0.334, 24.648], [6.727, 2.76, 16.907], [9.028, 9.906, 19.627], [4.924, 0.337, 23.173], [1.758, 0.458, 17.613], [6.035, 9.086, 22.885], [2.159, 0.655, 20.637], [8.757, 5.587, 22.691], [7.65, 3.972, 18.874], [6.272, -0.104, 17.035], [1.873, 5.108, 14.298], [5.42, 5.402, 14.728], [6.472, 7.356, 19.722], [0.404, 8.114, 15.597], [7.12, 8.804, 16.701], [1.4, 6.973, 14.49], [10.62, 7.393, 17.227], [2.55, 3.36, 13.77], [0.615, 5.116, 12.714], [1.525, 4.586, 16.054], [5.302, 5.01, 16.505], [10.128, 3.299, 18.504], [2.784, 6.977, 17.781], [5.826, 3.84, 14.002], [2.019, 9.156, 16.238], [10.191, 10.089, 8.864], [8.962, 1.58, 15.848], [6.422, 1.458, 14.783], [7.638, 1.047, 19.058], [3.631, 8.548, 17.283], [3.774, 0.116, 17.626], [5.475, 5.719, 19.297], [5.032, 8.137, 16.163], [6.097, 0.727, 11.817]]}, "run_times": ["melt and quench of 2 cells with the learned potential PET-MAD, 64 runs (169 atoms): 2,035 to 5,130 s each on 4 vCPUs (AMD EPYC, Intel Xeon).", "r²SCAN relaxation, 128 runs (169 atoms): 124 to 1,449 s each on 16 vCPUs (AMD EPYC, Intel Xeon).", "HSE06 single point, 4 runs (169 atoms): 440 to 736 s each on 16 vCPUs (AMD EPYC, Intel Xeon)."]}